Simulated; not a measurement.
{"formula": "YBi(PO4)2", "space_group": "I-4m2", "property": "point defect", "of": {"defect": "interstitial Bi"}, "method": {"name": "HSE06 supercell at one k-point, with the atoms held where r²SCAN left them after a search in PBEsol, and corrected for its size", "program": "VASP 6.6.1, with our DFT code for the band gap and the permittivities, and pydefect 0.10.1 for the correction"}, "notes": ["Charges from +3 to −3 were calculated, in a supercell of 72 atoms whose images lie 9.9 Å apart. There, at one mean-value k-point, away from Γ, VASP relaxed 23 defect structures with PBEsol, and then, with r²SCAN, the best at each charge that the defect held. A relaxation stops, often at its first step in the second functional, once it is predicted to gain under 4 meV more in the first or 8 meV in the second, and that gain is counted. One that runs out of steps may have up to 50 meV left. The size correction (after Kumagai and Oba) uses a static permittivity of 13.4 to 16.6 by axis.", "The search stops at a charge of +3, though the defect has more electrons to lose. So a level may be missing where the Fermi level is low.", "Each charge's spin was chosen at a k-point that splits degenerate levels, and in PBEsol unless another came close there, so a higher one may be the true one. Only its likeliest places were calculated, so a lower one may have been missed. Only the nearest neighbours are listed, so longer bonds may be left out.", "The remaining notes are on the crystal's structure and ground state.", "With spin–orbit coupling a gap in r²SCAN is usually too narrow, so it needn't be nearer the real one than the gap without."], "structure": {"cell": {"a": 7.015, "c": 6.11}, "sites": [["Y", "2a", 0, 0, 0], ["Bi", "2c", 0, 0.5, 0.25], ["P", "2b", 0, 0, 0.5], ["P", "2d", 0, 0.5, 0.75], ["O", "8i", 0.1696, 0, 0.6606], ["O", "8i", 0.3247, 0, 0.0966]], "relaxed_in": "r²SCAN", "starting_structure": "a calculated one, made by putting other elements into a structure from the Materials Project or the Crystallography Open Database and relaxing it with the learned potential PET-OMat"}, "values": {"host_band_gap_eV": 6.24, "stable_charges": [3, 2, 1, 0, -1, -2, -3], "further_charges_may_be_stable": true, "transition_levels": [{"charges": "+3/+2", "above_valence_band_eV": 2.94, "below_conduction_band_eV": 3.3}, {"charges": "+2/+1", "above_valence_band_eV": 3.16, "below_conduction_band_eV": 3.08}, {"charges": "+1/0", "above_valence_band_eV": 3.98, "below_conduction_band_eV": 2.26}, {"charges": "0/-1", "above_valence_band_eV": 4.0, "below_conduction_band_eV": 2.25}, {"charges": "-1/-2", "above_valence_band_eV": 5.08, "below_conduction_band_eV": 1.17}, {"charges": "-2/-3", "above_valence_band_eV": 5.08, "below_conduction_band_eV": 1.16}]}, "ground_state": {"method": "r²SCAN", "program": "our DFT code", "energy_above_hull_meV_per_atom": 22, "magnetic_order": "none"}, "notes_on_the_results": {"notes": ["VASP then ran HSE06 on seven of the defect's structures and on the perfect cell, with the atoms held. Those are the states that were stable in r²SCAN or might become so, and the hybrid hasn't tested any other charge. The valence-band top is the perfect cell's highest level, moved by r²SCAN's step from its k-point to the true top, and the gap of 6.2 eV is HSE06's by our DFT code. These values leave out spin–orbit coupling, which narrows the ground state's gap by 1.26 eV.", "As the Fermi level rises through the gap, the defect's charge goes from +3 to +2, then +1, then 0, then −1, then −2, then −3. (+3/+2) lies 2.94 eV above the valence-band top and 3.30 eV below the conduction-band bottom. (+2/+1) lies 3.16 eV above the valence-band top and 3.08 eV below the conduction-band bottom. (+1/0) lies 3.98 eV above the valence-band top and 2.26 eV below the conduction-band bottom. (0/−1) lies 4.00 eV above the valence-band top and 2.25 eV below the conduction-band bottom. (−1/−2) lies 5.08 eV above the valence-band top and 1.17 eV below the conduction-band bottom. (−2/−3) lies 5.08 eV above the valence-band top and 1.16 eV below the conduction-band bottom.", "Counting from the valence-band top, the study from r²SCAN's energies, in the same gap, has (+3/+2) at 2.91 eV; (+2/+1) at 3.19 eV; (+1/0) at 3.97 eV; (0/−1) at 4.07 eV; (−1/−2) at 5.07 eV; (−2/−3) at 5.15 eV.", "At a charge of +3, it has 6 O at 2.24 to 2.44 Å. At a charge of +2, with one unpaired electron and 47% of the atoms' spin on one Bi, it has 6 O at 2.30 to 2.47 Å. At a charge of +1, it has 6 O at 2.34 to 2.63 Å, and 3 O atoms have moved 0.7 to 0.8 Å away from it. At a charge of 0, with one unpaired electron and 53% of the atoms' spin on one Bi, it has 6 O at 2.43 to 2.69 Å and 2 P at 2.87 to 2.92 Å, and 2 O atoms have moved 0.8 to 1.0 Å away from it. At a charge of −1, it has 4 O at 2.41 to 2.72 Å and 2 P at 2.85 to 2.93 Å, and 4 O atoms have moved 0.7 to 0.8 Å away from it.", "The charges +2, 0 and −2 are stable by 0.11 eV at most, which is within this method's error, so they may not all be stable. In the study in r²SCAN, the last electron at a charge of −3 is bound hardly more deeply, if at all, than one that traps itself in the perfect crystal, which gains 0.95 eV with its self-interaction avoided. So it may belong or pass to the host, and that charge may not be stable. In such a compound of Bi, HSE06's gap may be too wide as well as too narrow, and the levels' depths err with it.", "The remaining notes are on the crystal's structure and ground state.", "Without spin–orbit coupling, a wide gap in r²SCAN of an oxide of Bi is typically within about 10% of the measured edge of absorption."], "on_the_method": {"known_error": "This sort of defect wasn't checked systematically, but donors' levels deeper than 0.1 eV were 0.3 eV from measured ones on average, and anion vacancies' 0.5 eV."}}, "run_times": {"this_property": ["Our DFT code, r²SCAN single point (12 atoms, 4×4×4 k-mesh): 8 s on 4 vCPUs (AMD EPYC).", "Our DFT code, HSE06 single point with band energies (12 atoms, 32 k-points, bands at 2 k-points): 12 s on 16 vCPUs (AMD EPYC).", "Our DFT code, r²SCAN single point with band energies (12 atoms, 5×5×5 k-mesh, bands at 4 k-points): 9 s on 4 vCPUs (Intel Xeon).", "Our DFT code, r²SCAN DFPT Γ-point phonons, permittivity and Born charges with their ground state (12 atoms, 4×4×4 k-mesh, further k-points of its own for the field's response): 21 s on 16 vCPUs (AMD EPYC).", "pydefect, finite-size charge corrections, 33 runs: 1 to 3 s each on 4 vCPUs, summing to 64 s.", "Its runs, timed or not, include those on the perfect crystal, and the semilocal search for the defect's structures."]}}